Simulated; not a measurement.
{"material": "amorphous SiO₂/largely crystalline HfO₂ with an oxide layer of 50% Sm and 50% Te", "family": "dipole layers between amorphous silica and largely crystalline hafnia", "design": {"dopant": "Sm", "codopant": "Te", "share": 50}, "added_cations_1e14_per_cm2": {"Sm": 3.63, "Te": 3.63}, "method": "Learned potentials made this structure. NEP89 quenched the two films, and PET-MAD relaxed them, and then, with every mass set to 25 u, melted the middle of the stack at 5000 K, held it at 3200 K for 4.5 ps, cooled it to 1400 K in 9 ps and then to 100 K, and relaxed it. r²SCAN in our DFT code at 500 eV (PAW, Γ point, dipole correction) then relaxed it for up to 12 steps, towards 0.12 eV/Å. Atoms tagged 0 stayed where the potentials put them, and those tagged 2 moved as one body. The undoped stacks' and crystalline oxides' values were calculated beforehand in our DFT code, with the same PAW files. A threshold shift is the vacuum step of a blank, which is the same stack with a layer of HfO₂, less this stack's. The learned potential is poor for open 4f shells, so it melted Y in place of Sm, and only the DFT relaxation tells the two apart. There Sm is trivalent, with its 4f electrons held in the core, so their levels are left out of the gap.", "check_against_measurements": "This method missed its check: for six elements, differences between mean shifts were 0.32 V off, where 0.25 was allowed and predicting no change gives 0.44. That supports a large change's direction, and not its size. The other quantities are unchecked. No measured shift was compared for Sm. No measured shift was compared for Te.", "limits": "There is no silicon channel, gate metal or fixed charge, and the layer was put at the interface by hand. The potentials have no explicit long-range electrostatics. PET-MAD's energies favour large dipoles more than r²SCAN's do, so it probably exaggerates differences between layers. The slab's free faces can set its gap. The melt's height is fixed by an assumed volume for each oxide, which the added thickness mostly repeats.", "note": "This is one small glass. Its step scatters from glass to glass by 0.6 to 1.2 V, depending on the layer, so only the mean of many is a prediction. A state's shares are as our DFT code divides it among the atoms, and another division would give other shares.", "caution": "Some of these results are doubtful; see the notes after them.", "zero_of_the_shifts": "The blank only adds HfO₂ to HfO₂, which should shift nothing, yet its vacuum step lies 0.26 ± 0.05 V from that of the stack with no layer, for an unknown cause. So the zero of these shifts is unsure by about that much, and those from the blank were mostly more negative than the measured ones.", "threshold_shift_of_all_cells_V": {"mean": -0.492, "standard_error": 0.078, "cells": 128, "mean_from_the_stack_with_no_layer": -0.228}, "r2SCAN": {"vacuum_step_hafnia_less_silica_eV": -1.537, "slab_gap_eV": 3.669, "highest_filled_state_shares": {"O": 0.95, "Si": 0.0, "Hf": 0.04, "Sm": 0.0, "Te": 0.01}, "lowest_empty_state_shares": {"O": 0.42, "Si": 0.0, "Hf": 0.04, "Sm": 0.02, "Te": 0.51}, "threshold_shift_V": 0.308, "largest_force_left_eV_per_angstrom": 1.856, "dopants": {"Sm": {"effective_coordination_number": 5.78, "oxygen_bond_angstrom": 2.358, "share_of_its_oxygens_on_Si": 0.4, "share_of_its_oxygens_on_Hf": 0.35}, "Te": {"effective_coordination_number": 3.19, "oxygen_bond_angstrom": 1.919, "share_of_its_oxygens_on_Si": 0.25, "share_of_its_oxygens_on_Hf": 0.25}}, "Si_O_Si_bridges": 42, "oxygens_on_one_Si": 12, "O_O_bonds": 0}, "structure_from_the_learned_potentials": {"cell_angstrom": [10.5, 10.5, 30.0], "elements": "O Si O O Si Si O O O O O Si O Si O Si O O Si O O O O Si Si O Si O Si O Si O O O Si Si O O Si O O O Si O Si O Si Si Si O O O Si Si O O O Si O O O O O O O Si O O O O O O O O O Hf Hf O O O O O O O O Hf O O O O O O O Hf O O O O O O Hf Hf O O O O Hf O Hf Hf O O O Hf Hf O O O O Hf O O O Hf O Hf O O O Hf Hf Hf O Hf O Hf O Hf Hf Hf Hf O O Hf O Sm Te Te O O Te Te O Sm O O O O Sm O O O O O O Sm", "tags": "1000001100100110001011011011110010101011100100010011000011100010000010102122111222221221122212122111122111111221111212211121222222222211112211111111111111111111111111", "positions_angstrom": [[8.327, 9.401, 9.723], [5.124, 1.172, 6.347], [5.323, 3.706, 8.685], [8.865, 1.651, 6.05], [7.66, 2.62, 6.569], [10.136, 1.412, 7.02], [8.587, 1.388, 12.477], [4.387, 0.347, 10.347], [8.237, 4.099, 6.317], [4.528, 6.225, 8.691], [1.899, 8.087, 14.454], [8.641, 9.618, 8.177], [7.549, 8.554, 5.326], [2.217, 0.688, 12.156], [6.753, 3.852, 12.166], [0.167, 6.698, 8.711], [8.772, 8.165, 7.475], [3.753, 8.69, 9.152], [3.153, 10.151, 9.556], [9.89, 0.076, 7.899], [9.152, 3.548, 10.517], [5.407, 1.298, 12.722], [0.75, 8.021, 7.915], [9.738, 7.825, 11.617], [3.054, 9.205, 14.546], [2.434, 0.303, 8.211], [7.255, 8.658, 10.67], [8.109, 7.621, 11.577], [2.292, 3.47, 11.034], [3.372, 4.249, 10.104], [5.025, 7.752, 8.736], [9.002, 6.321, 5.507], [6.423, 1.737, 10.339], [10.246, 2.674, 8.049], [9.856, 0.556, 11.778], [6.013, 2.256, 8.882], [9.855, 9.449, 11.89], [3.163, 4.462, 7.288], [10.191, 2.561, 9.684], [4.545, 8.465, 14.311], [6.49, 9.771, 11.541], [3.552, 1.296, 5.967], [1.809, 5.321, 6.986], [2.941, 2.177, 11.891], [9.44, 5.14, 6.535], [1.423, 5.681, 8.539], [2.34, 0.419, 6.601], [8.382, 7.662, 17.069], [8.935, 7.883, 5.867], [7.305, 10.165, 7.453], [2.063, 10.283, 10.781], [1.223, 2.841, 10.03], [4.047, 4.688, 8.68], [1.264, 8.144, 6.366], [5.156, 1.198, 7.985], [0.493, 4.634, 6.265], [6.191, 7.805, 9.836], [5.658, 0.672, 11.306], [9.857, 1.082, 10.252], [9.471, 5.82, 8.013], [0.996, 1.225, 6.196], [10.416, 8.448, 5.462], [1.03, 5.335, 14.892], [2.024, 6.709, 6.119], [6.22, 2.295, 5.857], [6.49, 9.203, 6.404], [7.465, 2.416, 8.173], [5.609, 8.139, 7.26], [10.35, 7.22, 10.214], [2.268, 9.375, 6.079], [8.177, 6.97, 18.627], [5.518, 10.246, 5.67], [4.44, 5.101, 24.624], [3.062, 4.902, 20.385], [6.924, 10.35, 22.857], [8.399, 3.35, 24.244], [9.39, 6.856, 20.522], [5.491, 8.691, 20.96], [0.275, 6.898, 19.042], [1.674, 3.347, 22.858], [4.442, 8.599, 24.621], [6.921, 3.351, 22.861], [9.647, 3.358, 22.656], [4.442, 1.6, 24.621], [2.746, 6.988, 19.02], [5.809, 5.101, 23.151], [4.4, 10.352, 22.664], [6.316, 1.431, 17.25], [8.332, 5.144, 20.648], [1.674, 6.847, 22.86], [2.0, 1.595, 24.671], [9.694, 1.602, 24.61], [9.813, 8.409, 16.855], [0.561, 5.097, 23.143], [0.252, 10.354, 19.072], [7.254, 8.601, 24.672], [1.999, 5.094, 24.673], [0.315, 1.596, 20.989], [5.54, 6.958, 19.057], [5.57, 1.538, 20.991], [1.482, 1.485, 19.203], [0.564, 8.596, 23.141], [4.396, 6.852, 22.666], [5.514, 5.109, 21.018], [5.268, 10.346, 18.869], [8.307, 1.669, 20.847], [6.879, 1.686, 19.299], [5.443, 3.277, 19.008], [4.031, 0.591, 17.224], [0.564, 1.596, 23.14], [7.255, 1.599, 24.671], [2.662, 1.956, 17.547], [8.126, 3.241, 18.9], [9.331, 10.38, 20.552], [4.314, 3.346, 20.607], [2.0, 8.598, 24.672], [0.275, 8.599, 21.013], [6.923, 6.85, 22.862], [1.677, 10.347, 22.855], [1.506, 5.271, 19.184], [2.765, 10.208, 18.847], [8.418, 6.533, 15.908], [9.693, 5.102, 24.617], [9.477, 3.364, 20.488], [9.694, 8.598, 24.612], [8.4, 6.848, 24.245], [4.394, 3.355, 22.666], [9.647, 6.851, 22.656], [7.252, 5.1, 24.674], [3.145, 3.346, 24.25], [8.4, 10.348, 24.242], [5.812, 1.599, 23.15], [9.65, 10.35, 22.656], [3.147, 10.346, 24.247], [7.894, 10.441, 19.094], [6.762, 8.684, 19.171], [3.04, 1.707, 20.47], [4.184, 6.867, 20.492], [3.146, 6.846, 24.25], [5.812, 8.6, 23.149], [4.12, 10.316, 20.555], [0.539, 3.337, 19.047], [0.336, 5.126, 20.976], [1.519, 8.599, 19.403], [10.414, 7.063, 12.845], [6.811, 5.092, 19.114], [5.115, 7.204, 12.97], [1.6, 3.759, 15.866], [8.236, 8.544, 20.665], [4.789, 1.217, 15.311], [6.682, 1.123, 15.419], [8.499, 3.376, 12.376], [3.128, 9.805, 16.045], [4.918, 3.169, 13.644], [0.68, 1.078, 12.563], [3.163, 3.529, 14.92], [4.415, 5.558, 13.596], [3.618, 7.45, 11.901], [10.372, 7.21, 15.162], [2.865, 10.362, 13.379], [6.876, 2.867, 14.77], [7.092, 8.65, 17.16], [2.956, 8.646, 20.859], [2.1, 4.856, 17.3], [1.642, 4.449, 12.079], [2.098, 6.225, 13.056]]}, "structure_after_r2SCAN": {"cell_angstrom": [10.5, 10.5, 30.0], "elements": "O Si O O Si Si O O O O O Si O Si O Si O O Si O O O O Si Si O Si O Si O Si O O O Si Si O O Si O O O Si O Si O Si Si Si O O O Si Si O O O Si O O O O O O O Si O O O O O O O O O Hf Hf O O O O O O O O Hf O O O O O O O Hf O O O O O O Hf Hf O O O O Hf O Hf Hf O O O Hf Hf O O O O Hf O O O Hf O Hf O O O Hf Hf Hf O Hf O Hf O Hf Hf Hf Hf O O Hf O Sm Te Te O O Te Te O Sm O O O O Sm O O O O O O Sm", "tags": "1000001100100110001011011011110010101011100100010011000011100010000010102122111222221221122212122111122111111221111212211121222222222211112211111111111111111111111111", "positions_angstrom": [[8.313, 9.413, 9.722], [5.124, 1.172, 6.347], [5.323, 3.706, 8.685], [8.865, 1.651, 6.05], [7.66, 2.62, 6.569], [10.136, 1.412, 7.02], [8.533, 1.442, 12.47], [4.36, 0.343, 10.354], [8.237, 4.099, 6.317], [4.528, 6.225, 8.691], [1.906, 8.311, 14.657], [8.641, 9.618, 8.177], [7.549, 8.554, 5.326], [2.162, 0.787, 12.12], [6.588, 3.914, 11.795], [0.167, 6.698, 8.711], [8.772, 8.165, 7.475], [3.753, 8.69, 9.152], [3.128, 10.143, 9.561], [9.89, 0.076, 7.899], [9.093, 3.573, 10.524], [5.318, 1.349, 12.704], [0.75, 8.021, 7.915], [9.777, 7.905, 11.573], [3.037, 9.456, 14.608], [2.434, 0.303, 8.211], [7.25, 8.679, 10.679], [8.135, 7.677, 11.606], [2.228, 3.558, 11.026], [3.355, 4.25, 10.084], [5.025, 7.752, 8.736], [9.002, 6.321, 5.507], [6.418, 1.681, 10.316], [10.246, 2.674, 8.049], [9.802, 0.644, 11.766], [6.013, 2.256, 8.882], [9.841, 9.528, 11.882], [3.163, 4.462, 7.288], [10.125, 2.619, 9.689], [4.499, 8.67, 14.438], [6.473, 9.785, 11.561], [3.552, 1.296, 5.967], [1.809, 5.321, 6.986], [2.903, 2.269, 11.879], [9.44, 5.14, 6.535], [1.423, 5.681, 8.539], [2.34, 0.419, 6.601], [8.21, 8.73, 16.83], [8.935, 7.883, 5.867], [7.305, 10.165, 7.453], [2.033, 10.349, 10.772], [1.156, 2.901, 10.056], [4.047, 4.688, 8.68], [1.264, 8.144, 6.366], [5.156, 1.198, 7.985], [0.493, 4.634, 6.265], [6.18, 7.818, 9.859], [5.623, 0.673, 11.314], [9.807, 1.122, 10.229], [9.471, 5.82, 8.013], [0.996, 1.225, 6.196], [10.416, 8.448, 5.462], [0.653, 5.719, 15.107], [2.024, 6.709, 6.119], [6.22, 2.295, 5.857], [6.49, 9.203, 6.404], [7.465, 2.416, 8.173], [5.609, 8.139, 7.26], [10.318, 7.26, 10.179], [2.268, 9.375, 6.079], [8.41, 8.349, 18.476], [5.518, 10.246, 5.67], [4.695, 6.178, 24.415], [3.345, 5.9, 20.093], [7.18, 11.427, 22.647], [8.655, 4.428, 24.034], [9.617, 7.968, 20.307], [5.752, 9.825, 20.764], [0.496, 7.95, 18.759], [1.93, 4.424, 22.648], [4.698, 9.676, 24.411], [7.177, 4.428, 22.651], [9.902, 4.436, 22.447], [4.698, 2.677, 24.412], [2.986, 7.999, 18.808], [6.065, 6.178, 22.942], [4.655, 11.429, 22.454], [7.407, 2.522, 16.929], [8.587, 6.261, 20.255], [1.93, 7.924, 22.65], [2.255, 2.672, 24.462], [9.95, 2.68, 24.4], [9.456, 9.458, 16.142], [0.816, 6.175, 22.933], [0.489, 11.361, 18.875], [7.509, 9.679, 24.462], [2.254, 6.172, 24.463], [0.572, 2.626, 20.801], [5.778, 8.028, 18.895], [5.855, 2.602, 20.75], [1.702, 2.51, 19.089], [0.82, 9.673, 22.931], [4.651, 7.93, 22.456], [5.775, 6.157, 20.802], [5.483, 11.495, 18.578], [8.57, 2.756, 20.583], [7.218, 2.785, 18.977], [5.774, 4.316, 18.692], [4.055, 1.233, 17.04], [0.82, 2.674, 22.93], [7.51, 2.676, 24.461], [2.829, 2.771, 17.269], [8.484, 4.308, 18.637], [9.565, 11.428, 20.373], [4.696, 4.422, 20.357], [2.255, 9.676, 24.462], [0.523, 9.638, 20.817], [7.179, 7.927, 22.652], [1.932, 11.425, 22.645], [1.758, 6.305, 18.941], [2.981, 11.209, 18.753], [8.096, 7.23, 16.225], [9.948, 6.18, 24.407], [9.719, 4.472, 20.267], [9.95, 9.676, 24.402], [8.656, 7.926, 24.035], [4.65, 4.433, 22.456], [9.903, 7.928, 22.446], [7.508, 6.177, 24.465], [3.4, 4.423, 24.04], [8.656, 11.426, 24.032], [6.067, 2.677, 22.94], [9.906, 11.428, 22.446], [3.402, 11.424, 24.038], [8.131, 11.446, 18.928], [6.961, 9.784, 19.088], [3.332, 2.786, 20.242], [4.431, 7.837, 20.291], [3.402, 7.923, 24.04], [6.068, 9.678, 22.94], [4.386, 11.41, 20.373], [0.794, 4.342, 18.865], [0.599, 6.209, 20.739], [1.782, 9.595, 19.244], [10.509, 7.205, 12.806], [7.175, 6.201, 18.459], [5.116, 7.544, 13.009], [1.594, 4.273, 15.989], [8.462, 9.636, 20.618], [5.173, 1.948, 15.512], [7.091, 1.537, 15.356], [8.294, 3.439, 12.359], [3.196, 10.318, 15.99], [4.98, 3.386, 13.495], [0.632, 1.172, 12.535], [2.926, 4.261, 14.668], [4.676, 5.813, 13.581], [3.553, 7.681, 12.056], [10.181, 7.733, 14.998], [2.819, 10.501, 13.365], [7.283, 3.077, 14.252], [6.923, 9.715, 16.973], [3.243, 9.666, 20.675], [2.356, 5.576, 17.132], [1.636, 4.584, 12.064], [2.227, 6.163, 13.365]]}, "notes_on_the_results": {"known_limit": "Where our DFT code holds a lanthanide's 4f shell in the core, it uses pslibrary's PAW files with an added f projector. That projector was set by agreement with VASP, so a repeat in VASP isn't wholly independent. "}, "run_times": ["melt and quench of 2 cells with the learned potential PET-MAD, 64 runs (166 atoms): 2,149 to 7,914 s each on 4 vCPUs (AMD EPYC, Intel Xeon).", "r²SCAN relaxation in our DFT code, 128 runs (166 atoms): 129 to 959 s each on 16 vCPUs (AMD EPYC, Intel Xeon).", "HSE06 single point in our DFT code, 4 runs (166 atoms): 522 to 1,186 s each on 16 vCPUs (AMD EPYC, Intel Xeon)."]}